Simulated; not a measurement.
{"formula": "C4H10N4S2", "space_group": "P2_1/c", "property": "relaxed structure and formation energy", "method": {"name": "r²SCAN+rVV10", "program": "dft", "known_error": "On molecular and organic crystals with hydrogen in our tests, none with a Hubbard U, it put 14 formation energies 0.1 eV per atom below their measured enthalpies, and made volumes 5% too small, on average. Its competing phases and elements may have used any of our builds. Put on one zero, their energies agreed within 0.13 meV per atom in nine of ten, but about one magnetic run in fifty ended in another state."}, "notes": ["The hull is built from a list of measured and predicted phases of these elements, in the same method. Most of those were relaxed by a learned potential and then loosely by DFT, which in a few left the potential's cell as it was.", "The formation energy leaves out zero-point energy, which matters with so much hydrogen, and in our tests those of compounds rich in N–H bonds lay 0.06 to 0.19 eV per atom below their measured enthalpies.", "The cohesive energy is relative to free atoms, and not to free molecules.", "An organic compound can lie far above the hull and still keep, since its bonds change only over high barriers.", "The groups are judged by their atoms' distances, and leave out bonds to metals.", "A label such as C1 counts that element's sites, in the structure's order.", "The formation energy is relative to graphite, H₂ molecules, N₂ molecules and orthorhombic S₈.", "Our list of phases has no other structure of this formula, so none was compared.", "In a crystal of molecules, the gap in r²SCAN+rVV10 was typically 35 to 45% narrower than by G₀W₀ in our tests."], "values": {"formation_energy_eV_per_atom": -0.154, "energy_above_hull_meV_per_atom": 115, "cohesive_energy_eV_per_atom": 4.13, "band_gap_eV": 4.87, "gap_is_direct": false, "least_direct_gap_eV": 4.89, "density_g_per_cm3": 1.41, "volume_Å3_per_atom": 10.52, "magnetic_order": "none", "covalent_groups_of_non_metals_per_formula_unit": {"C2H10N2": 1, "CNS": 2}, "dimensions_of_bonding": 0, "is_polar": false, "nearest_neighbours_Å": {"H–N": 1.03, "C–H": 1.09, "C–N": 1.18, "C–S": 1.62}, "neighbours": {"C1 and C3": "2 H at 1.09 Å (109° apart), 1 N at 1.48 Å and 1 C at 1.52 Å (N–C–C 109 to 110°)", "C2 and C4": "1 N at 1.18 Å and 1 S at 1.62 Å (N–C–S 178 to 179°)", "H1, H5, H6 and H10": "1 C at 1.09 Å", "H2, H3, H8 and H9": "1 N at 1.04 to 1.05 Å, facing 1 N at 1.79 to 1.86 Å (N–H···N 166 to 171°)", "H4 and H7": "1 N at 1.03 Å, facing 1 S at 2.35 to 2.40 Å (N–H···S 147 to 152°)", "N1 and N4": "3 H at 1.03 to 1.05 Å and 1 C at 1.48 Å", "N2 and N3": "1 C at 1.18 Å", "S1 and S2": "1 C at 1.62 Å"}, "lowest_mixture_of_other_formulas": [{"formula": "(NH4)2S", "space_group": "Fm-3m", "share_of_atoms": 0.412, "formation_energy_eV_per_atom": -0.377, "structure_is_from": "OQMD"}, {"formula": "C3H6N6", "space_group": "P2_1/c", "share_of_atoms": 0.25, "formation_energy_eV_per_atom": -0.23}, {"formula": "(NH4)2S5", "space_group": "P2_1/c", "share_of_atoms": 0.188, "formation_energy_eV_per_atom": -0.3, "structure_is_from": "the Materials Project"}, {"formula": "C", "share_of_atoms": 0.15}], "energy_above_that_mixture_meV_per_atom": 115}, "measured": ["Measured at 123 K: a = 7.130 Å, b = 7.761 Å, c = 16.002 Å and β = 101.35° (Wolstenholme et al., Physical Chemistry Chemical Physics, 2008; COD 7202464). The relaxed volume is 3.1% smaller. In the measured cell, the relaxed fractional coordinates put every atom but H within 0.07 Å of its measured place, and every H within 0.15 Å. A measured place of H is often rough, above all where it was found with X-rays, which hardly see H and put it too near the atom that it is bonded to.", "Measured: volume 10.85 Å³/atom (123 K, diffraction)."], "structure": {"cell": {"a": 6.994, "b": 7.68, "c": 16.025, "beta": 102.2}, "sites": [["C", "4e", 0.0393, 0.0911, 0.0108], ["C", "4e", 0.0644, 0.5866, 0.1574], ["C", "4e", 0.4294, 0.0511, 0.4664], ["C", "4e", 0.4497, 0.5234, 0.3619], ["H", "4e", 0.0527, 0.688, 0.5283], ["H", "4e", 0.0903, 0.2574, 0.1157], ["H", "4e", 0.0991, 0.621, 0.3869], ["H", "4e", 0.1335, 0.0459, 0.1411], ["H", "4e", 0.1883, 0.1026, 1.0005], ["H", "4e", 0.2792, 0.0358, 0.4746], ["H", "4e", 0.3468, 0.057, 0.3348], ["H", "4e", 0.3995, 0.6452, 0.8749], ["H", "4e", 0.4185, 0.0044, 0.6297], ["H", "4e", 0.4667, 0.1893, 0.4691], ["N", "4e", 0.0416, 0.13, 0.1013], ["N", "4e", 0.1501, 0.0161, 0.6243], ["N", "4e", 0.3593, 0.6272, 0.392], ["N", "4e", 0.4399, 0.5142, 0.8806], ["S", "4e", 0.0553, 0.2305, 0.2998], ["S", "4e", 0.4224, 0.6184, 0.6779]], "relaxed_in": "r²SCAN+rVV10", "before_relaxation": {"source": "a measured one from the Crystallography Open Database", "space_group": "P2_1/c", "cell": {"a": 7.13, "b": 7.761, "c": 16.002, "beta": 101.35}, "sites": [["C", "4e", 0.0387, 0.0897, 0.0118], ["C", "4e", 0.0656, 0.5825, 0.156], ["C", "4e", 0.431, 0.0519, 0.4672], ["C", "4e", 0.4488, 0.5238, 0.3619], ["H", "4e", 0.0481, 0.6876, 0.5221], ["H", "4e", 0.0888, 0.2467, 0.12], ["H", "4e", 0.0889, 0.6088, 0.3805], ["H", "4e", 0.1279, 0.0348, 0.1415], ["H", "4e", 0.1776, 0.1005, 0.9981], ["H", "4e", 0.2892, 0.032, 0.4759], ["H", "4e", 0.3435, 0.0548, 0.334], ["H", "4e", 0.4048, 0.6401, 0.8755], ["H", "4e", 0.4264, 0.0041, 0.6328], ["H", "4e", 0.4785, 0.1815, 0.4729], ["N", "4e", 0.0432, 0.1231, 0.1034], ["N", "4e", 0.152, 0.0196, 0.6244], ["N", "4e", 0.3575, 0.6264, 0.3902], ["N", "4e", 0.4378, 0.5109, 0.8801], ["S", "4e", 0.0567, 0.2263, 0.3027], ["S", "4e", 0.4208, 0.618, 0.6763]]}}, "notes_on_the_results": {"notes": ["DFT reaches this structure both by itself and after a learned potential has taken the relaxation's first steps. No distortion of lower symmetry was looked for, except any that an order of spins or orbitals brings, so the crystal may be unstable against one.", "The strongest bonds, judged by their lengths, form separate C₂H₁₀N₂ and SCN groups, and the shortest contact between those is H–N at 1.79 Å. Between atoms other than H it is N–N at 2.82 Å.", "The relaxed crystal is itself among the listed phases, and the Materials Project or the COD lists a sample in its space group.", "No moments survive from a start with parallel spins.", "The band gap is indirect, from the zone-boundary point k = (0.5, 0, 0) to a point near k = (0, 0.29, 0). The least direct gap lies at the zone-boundary point k = (0.5, 0, 0). Here k is in the reciprocal axes of the conventional cell."]}, "run_times": {"relaxation_and_ground_state": ["The learned potential PET-MAD, first guess at the structure, which DFT may not use (80 atoms): 27 s on 4 vCPUs (Intel Xeon).", "r²SCAN+rVV10 single point, 2 runs (80 atoms, 12 k-points, spin-polarised): 16 to 40 s each on 16 vCPUs (Intel Xeon).", "r²SCAN+rVV10 relaxation, 3 runs (80 atoms): from 22 s (8 k-points, 7 steps) to 36 s (12 k-points, 9 steps) on 16 vCPUs, summing to 83 s.", "r²SCAN+rVV10 single point with band energies, 3 runs (80 atoms, 12 k-points): from 16 s (bands at 15 k-points) to 43 s (bands at 60 k-points) on 16 vCPUs, summing to 86 s.", "Together these used 62 vCPU-minutes."]}}